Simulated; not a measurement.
{"formula": "Ca8PtIn2", "space_group": "C2/m", "property": "relaxed structure and formation energy", "method": {"name": "r²SCAN", "program": "dft", "known_error": "On alloys and other crystals with few anions or none in our tests, it missed measured formation enthalpies by 0.05 eV per atom and volumes by 1.5% on average. Its competing phases and elements may have used any of our builds. Put on one zero, their energies agreed within 0.13 meV per atom in nine of ten, but about one magnetic run in fifty ended in another state."}, "notes": ["A learned potential took the relaxation's first steps, and DFT finished it. No distortion of lower symmetry was looked for, except any that an order of spins or orbitals brings, so the crystal may be unstable against one.", "The values with spin–orbit coupling rest on a further run, with no atom moved. All the others leave it out.", "The hull is built from a list of measured and predicted phases of these elements, in the same method. Most of those were relaxed by a learned potential and then loosely by DFT, which in a few left the potential's cell as it was.", "In our tests the cohesive energies of 22 transition metals missed by 0.4 eV per atom on average, and a compound carries its elements' errors in proportion.", "The states at the Fermi level are averaged over about 0.1 eV.", "A label such as Ca1 counts that element's sites, in the structure's order.", "The formation energy is relative to fcc Ca, fcc Pt and tetragonal In.", "Our list of phases has no other structure of this formula, so none was compared."], "values": {"formation_energy_eV_per_atom": -0.469, "energy_above_hull_meV_per_atom": 47, "cohesive_energy_eV_per_atom": 2.94, "band_gap_eV": 0.0, "states_at_fermi_level_per_eV_per_atom": 0.77, "unenhanced_sommerfeld_coefficient_mJ_per_K2_per_mol_of_atoms": 1.82, "density_g_per_cm3": 3.57, "volume_Å3_per_atom": 31.55, "magnetic_order": "none", "formation_energy_with_spin_orbit_eV_per_atom": -0.466, "band_gap_with_spin_orbit_eV": 0.0, "states_at_fermi_level_with_spin_orbit_per_eV_per_atom": 0.72, "dimensions_of_bonding": 3, "is_polar": false, "nearest_neighbours_Å": {"Ca–Pt": 2.93, "Ca–In": 3.22}, "neighbours": {"Ca1": "1 Pt at 2.99 Å, 2 In at 3.48 Å and 7 Ca at 3.51 to 3.84 Å", "Ca2": "1 Pt at 2.93 Å, 3 In (1 at 3.35 and 2 at 3.38 Å) and 7 Ca at 3.56 to 3.84 Å", "Ca3": "4 In (1 at 3.22, 2 at 3.41 and 1 at 4.07 Å) and 10 Ca at 3.58 to 4.15 Å", "Ca4": "2 Pt at 3.18 Å, 1 In at 3.23 Å and 8 Ca (5 at 3.34 to 3.56 and 3 at 4.04 to 4.15 Å)", "Pt": "8 Ca (2 at 2.93, 2 at 2.99 and 4 at 3.18 Å) [cube]", "In": "10 Ca (9 at 3.22 to 3.48 and 1 at 4.07 Å)"}, "lowest_mixture_of_other_formulas": [{"formula": "Ca8In3", "space_group": "P-1", "share_of_atoms": 0.667, "formation_energy_eV_per_atom": -0.423, "structure_is_from": "the Materials Project"}, {"formula": "Ca5Pt2", "space_group": "C2/c", "share_of_atoms": 0.297, "formation_energy_eV_per_atom": -0.738, "structure_is_from": "the Materials Project"}, {"formula": "Ca5Pt", "space_group": "Pnma", "share_of_atoms": 0.036, "formation_energy_eV_per_atom": -0.432, "structure_is_by_analogy": true}], "energy_above_that_mixture_meV_per_atom": 47}, "structure": {"cell": {"a": 18.707, "b": 5.42, "c": 7.22, "beta": 108.54}, "sites": [["Ca", "4i", 0.0948, 0, 0.4201], ["Ca", "4i", 0.1496, 0, 0.9506], ["Ca", "4i", 0.2915, 0, 0.7104], ["Ca", "4i", 0.4787, 0, 0.2076], ["Pt", "2a", 0, 0, 0], ["In", "4i", 0.3195, 0, 0.2927]], "relaxed_in": "r²SCAN", "before_relaxation": {"source": "a calculated one from the Alexandria database", "space_group": "C2/m", "cell": {"a": 18.744, "b": 5.451, "c": 7.22, "beta": 108.82}, "sites": [["Ca", "4i", 0.0947, 0, 0.4205], ["Ca", "4i", 0.1497, 0, 0.9506], ["Ca", "4i", 0.2924, 0, 0.711], ["Ca", "4i", 0.4791, 0, 0.2088], ["Pt", "2a", 0, 0, 0], ["In", "4i", 0.3195, 0, 0.2916]]}}, "notes_on_the_results": {"notes": ["No lower state came from starting with parallel or opposed spins."]}, "run_times": {"relaxation_and_ground_state": ["The learned potential PET-MAD, first guess at the structure, which DFT may not use (11 atoms): 15 s on 4 vCPUs (AMD EPYC).", "r²SCAN single point, 2 runs (11 atoms): 18 s (120 k-points, light settings) and 38 s (36 k-points, spin-polarised) on 4 vCPUs (AMD EPYC).", "r²SCAN single point, 10 runs (11 atoms): from 11 s to 51 s (both of those: 120 k-points, spin-polarised, light settings) on 16 vCPUs (AMD EPYC), summing to 3.8 min.", "r²SCAN relaxation (11 atoms, 135 k-points, 5 steps): 19 s on 16 vCPUs (AMD EPYC).", "r²SCAN single point with band energies (11 atoms, 144 k-points, bands at 204 k-points): 20 s on 16 vCPUs (AMD EPYC).", "r²SCAN single point with density of states (11 atoms, 64 k-points, 512-point k-mesh for the density of states): 16 s on 16 vCPUs (AMD EPYC).", "r²SCAN+SOC single point with density of states (11 atoms, 64 k-points, 512-point k-mesh for the density of states): 40 s on 16 vCPUs (AMD EPYC).", "Together these used 91 vCPU-minutes."]}}